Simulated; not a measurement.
{"formula": "LiEuP3O9", "space_group": "P-1", "property": "magnetic ground state among collinear orders", "method": {"name": "r²SCAN", "program": "dft", "known_error": "On compounds whose moments are Eu's in our tests, it told rightly whether a magnet has a net moment or is an antiferromagnet in 40 of 65, gave a net moment to 25 of the 51 antiferromagnets, and gave moments to all 6 that have no magnetic order. Its competing phases and elements may have used any of our builds. Put on one zero, their energies agreed within 0.13 meV per atom in nine of ten, but about one magnetic run in fifty ended in another state."}, "notes": ["The moments are spins alone, and a site's is that within a sphere whose radius is about 0.4 of its atom's shortest bond.", "r²SCAN can make the volume of a compound of divalent Eu 5% too small.", "r²SCAN puts europium's filled 4f states too high, so the real gap may be much wider than r²SCAN's."], "caution": "Some of these results are doubtful; see the notes after them.", "structure": {"cell": {"a": 6.779, "b": 7.193, "c": 7.378, "alpha": 83.43, "beta": 80.38, "gamma": 81.52}, "sites": [["Li", "2i", 0.0337, 0.1747, 0.1738], ["Eu", "2i", 0.4846, 0.7713, 0.849], ["P", "2i", 0.0883, 0.6144, 0.2168], ["P", "2i", 0.2712, 0.8445, 0.4421], ["P", "2i", 0.3496, 0.2852, 0.7668], ["O", "2i", 0.1244, 0.7491, 0.0492], ["O", "2i", 0.1456, 0.3555, 0.6903], ["O", "2i", 0.1499, 0.4085, 0.2039], ["O", "2i", 0.1817, 0.6711, 0.3852], ["O", "2i", 0.2085, 0.8559, 0.644], ["O", "2i", 0.2435, 0.0141, 0.3089], ["O", "2i", 0.3342, 0.1145, 0.9023], ["O", "2i", 0.4327, 0.4399, 0.8357], ["O", "2i", 0.4882, 0.2311, 0.5753]], "relaxed_in": "r²SCAN", "starting_structure": "a guess, made by putting other elements into another crystal's structure, and relaxing or resizing it with learned potentials"}, "values": {"magnetic_order": "ferromagnetic", "kind_of_order_is_decided_in_this_method": false, "net_moment_μB_per_formula_unit": 7.0, "magnetisation_T": 0.47, "site_moments_μB": {"Eu": 6.77}}, "ground_state": {"method": "r²SCAN", "program": "dft", "energy_above_hull_meV_per_atom": 21}, "notes_on_the_results": {"notes": ["The lowest orders that were compared lie within 1 meV per magnetic atom of each other, so in this method the crystal would order only below about 10 K, if at all, unless other pairs of spins couple more strongly.", "Going by its formulas, the lowest mixture of competing phases holds more trivalent Eu than the crystal does. r²SCAN binds that ion too weakly, and so puts the crystal too low against that mixture.", "The magnetic order is undecided, since the lowest states are too close to rank with confidence. One of them has opposed spins and no net moment, and the values are for another.", "This is the lowest state found from 16 collinear starts. The gap depends on the order: in r²SCAN and on the same k-points, another state, with opposed spins and no net moment, has a gap that is 0.07 eV wider."]}}